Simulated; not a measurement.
{"formula": "Rb3Mg2PaO6", "space_group": "C2/m", "property": "spin–orbit splittings at the band edges", "method": {"name": "r²SCAN with spin–orbit coupling", "program": "dft", "known_error": "In our tests on 11 semiconductors with no atom heavier than tellurium, r²SCAN's split-off energies were typically 5% under the measured ones (in Carrier and Wei, arXiv:cond-mat/0403409), while its gaps are usually too narrow, and its spin splittings have had only one test against measurement (Sakano et al., arXiv:1205.3005)."}, "notes": ["The bands, and so the gap, were made self-consistent with spin–orbit coupling, with no atom moved.", "The crystal has an inversion, which with time reversal keeps every level twofold, so no band's spins are split.", "Coordinates of k are in the reciprocal axes of the conventional cell.", "The remaining notes are on the crystal's structure and ground state.", "Few compounds of Pa have been made, so a missing competing phase is likelier than usual.", "Where empty 5f levels set the gap, that in r²SCAN can be far narrower than a hybrid functional's, and we haven't tested it against measurement.", "With spin–orbit coupling a gap in r²SCAN is usually too narrow, so it needn't be nearer the real one than the gap without."], "values": {"r²SCAN_gap_without_the_coupling_eV": 3.6, "r²SCAN_gap_with_the_coupling_eV": 3.39, "valence_top_at": "zone-boundary point k = (0, 1, 0)", "conduction_bottom_at": "zone-boundary point k = (0, 1, 0.5)", "valence_spin_splitting_meV": 0, "valence_spin_splitting_coefficient_α_eV_Å": 0, "conduction_spin_splitting_meV": 0, "conduction_spin_splitting_coefficient_α_eV_Å": 0}, "structure": {"cell": {"a": 5.726, "b": 9.944, "c": 6.719, "beta": 106.35}, "sites": [["Rb", "2a", 0, 0, 0], ["Rb", "4g", 0, 0.3271, 0], ["Mg", "4h", 0, 0.1667, 0.5], ["Pa", "2d", 0, 0.5, 0.5], ["O", "4i", 0.226, 0, 0.673], ["O", "8j", 0.2234, 0.3342, 0.6708]], "relaxed_in": "r²SCAN", "starting_structure": "a guess, made by putting other elements into a structure that a learned potential had relaxed, and scaling its cell"}, "ground_state": {"method": "r²SCAN", "program": "dft", "energy_above_hull_meV_per_atom": 126, "magnetic_order": "none"}, "notes_on_the_results": {"notes": ["Without the coupling, the valence edge at the zone-boundary point k = (0, 1, 0) has three levels within 580 meV. With it, the second pair of levels there lies 391 meV lower than the first, and the third 931 meV lower. The closest fit to one threefold level has a split-off energy of 610 meV. That doesn't count as a value, since levels so far apart may be unrelated, and fit by chance.", "Without the coupling, the conduction edge isn't a threefold level that lies clear of the other bands, so it gets no split-off energy."]}, "run_times": {"this_property": ["r²SCAN+SOC single point with band energies (12 atoms, 48 k-points, with a search for the band edges over many further k-points): 16 s on 16 vCPUs (Intel Xeon)."]}}